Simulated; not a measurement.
{"formula": "La8Cu2Zn", "space_group": "C2/m", "property": "relaxed structure and formation energy", "method": {"name": "r²SCAN", "program": "dft", "known_error": "On alloys and other crystals with few anions or none in our tests, it missed measured formation enthalpies by 0.05 eV per atom and volumes by 1.5% on average. Its competing phases and elements may have used any of our builds. Put on one zero, their energies agreed within 0.13 meV per atom in nine of ten, but about one magnetic run in fifty ended in another state."}, "notes": ["A learned potential took the relaxation's first steps, and DFT finished it. No distortion of lower symmetry was looked for, except any that an order of spins or orbitals brings, so the crystal may be unstable against one.", "The hull is built from a list of measured and predicted phases of these elements, in the same method. Most of those were relaxed by a learned potential and then loosely by DFT, which in a few left the potential's cell as it was.", "In our tests the cohesive energies of 22 transition metals missed by 0.4 eV per atom on average, and a compound carries its elements' errors in proportion.", "The states at the Fermi level are averaged over about 0.1 eV.", "A label such as La1 counts that element's sites, in the structure's order.", "The formation energy is relative to double hcp La, fcc Cu and hcp Zn.", "Our list of phases has no other structure of this formula, so none was compared."], "structure": {"cell": {"a": 18.738, "b": 5.25, "c": 7.152, "beta": 109.32}, "sites": [["La", "4i", 0.0877, 0, 0.4713], ["La", "4i", 0.1753, 0, 1.0015], ["La", "4i", 0.3061, 0, 0.6586], ["La", "4i", 0.4727, 0, 0.2203], ["Cu", "4i", 0.3256, 0, 0.2711], ["Zn", "2a", 0, 0, 0]], "relaxed_in": "r²SCAN", "before_relaxation": {"source": "a calculated one from the Alexandria database", "space_group": "C2/m", "cell": {"a": 18.717, "b": 5.268, "c": 7.153, "beta": 109.02}, "sites": [["La", "4i", 0.089, 0, 0.4711], ["La", "4i", 0.174, 0, 0.9969], ["La", "4i", 0.3053, 0, 0.6649], ["La", "4i", 0.473, 0, 0.2225], ["Cu", "4i", 0.3248, 0, 0.2745], ["Zn", "2a", 0, 0, 0]]}}, "values": {"formation_energy_eV_per_atom": -0.119, "energy_above_hull_meV_per_atom": 10, "cohesive_energy_eV_per_atom": 3.82, "band_gap_eV": 0.0, "states_at_fermi_level_per_eV_per_atom": 0.95, "unenhanced_sommerfeld_coefficient_mJ_per_K2_per_mol_of_atoms": 2.23, "density_g_per_cm3": 6.52, "volume_Å3_per_atom": 30.18, "magnetic_order": "none", "dimensions_of_bonding": 3, "is_polar": false, "nearest_neighbours_Å": {"La–Cu": 2.84, "La–Zn": 3.19}, "neighbours": {"La1": "1 Zn at 3.22 Å, 2 Cu at 3.31 Å and 9 La at 3.44 to 3.86 Å", "La2": "3 Cu (1 at 2.84 and 2 at 3.27 Å), 1 Zn at 3.28 Å and 8 La at 3.52 to 4.00 Å", "La3": "3 Cu (1 at 2.91 and 2 at 3.75 Å) and 9 La at 3.52 to 4.00 Å", "La4": "1 Cu at 2.90 Å, 2 Zn at 3.19 Å and 9 La at 3.49 to 3.94 Å", "Cu": "9 La (3 at 2.84 to 2.91, 4 at 3.27 to 3.31 and 2 at 3.75 Å)", "Zn": "8 La (4 at 3.19, 2 at 3.22 and 2 at 3.28 Å) [cube]"}, "energy_above_that_mixture_meV_per_atom": 10}, "notes_on_the_results": {"notes": ["No lower state came from starting with parallel or opposed spins."]}, "run_times": {"relaxation_and_ground_state": ["The learned potential PET-MAD, first guess at the structure, which DFT may not use (11 atoms): 14 s on 4 vCPUs (AMD EPYC).", "r²SCAN single point, 2 runs (11 atoms): 22 s (120 k-points, light settings) and 1.8 min (36 k-points, spin-polarised) on 4 vCPUs (AMD EPYC).", "r²SCAN single point, 22 runs (11 atoms): from 16 s to 26 s (both of those: 120 k-points, spin-polarised, light settings) on 16 vCPUs, summing to 7.5 min.", "r²SCAN relaxation (11 atoms, 144 k-points, 8 steps): 29 s on 16 vCPUs (AMD EPYC).", "r²SCAN single point with band energies (11 atoms, 144 k-points, bands at 216 k-points): 38 s on 16 vCPUs (AMD EPYC).", "Together these used 2.5 vCPU-hours."]}}